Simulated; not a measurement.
{"formula": "BaYAuTeSe2", "space_group": "Cmcm", "property": "Seebeck coefficient against doping and temperature", "of": {"carriers": "electrons"}, "method": {"name": "Boltzmann equation at a constant relaxation time, on r²SCAN's bands with spin–orbit coupling and without rVV10", "program": "The DFT code and BoltzTraP2 26.3.1", "known_error": "In our only tests with gaps over 1 eV in r²SCAN, on three oxides and TiCoSb, whose gaps reach 2.2 eV, it fell short of all 14 measured coefficients, typically by a third. Our checks add no k-points between the lines that a note describes, so a value can occasionally be off by several times what they show, above all where many bands cross near an edge, as in a supercell."}, "notes": ["Each mass is that of one parabolic band with as many electrons and the same conductivity or Seebeck coefficient. Those are of the electrons alone, and count the undoped crystal's own among them.", "The values without an axis are for grains of all orientations side by side.", "While one sign of carrier conducts, the coefficient depends on how the relaxation time changes with energy, and not on its length. The second set of values has scattering in proportion to the density of states, which in doped crystals missed measurements by more, nearly always falling short, and sometimes had the wrong sign.", "The highest power factor is sought among the dopings of 10¹⁷ to 10²¹ per cm³ that give the coefficient the carriers' own sign, and leave the Fermi level within 0.5 eV of the gap.", "Doping only moves the Fermi level in the static crystal's bands, which is crude at 10²¹ per cm³. Phonon drag and polarons are left out, and whether the crystal can be so doped or so heated isn't calculated.", "The remaining notes are on the crystal's structure and ground state.", "Without spin–orbit coupling, a narrow gap in r²SCAN+rVV10 of a compound of Sb, Te, Hg or Tl can be too wide as well as too narrow."], "caution": "Some of these results are doubtful; see the notes after them.", "structure": {"cell": {"a": 4.258, "b": 14.599, "c": 11.135}, "sites": [["Ba", "4c", 0, 0.2262, 0.25], ["Y", "4a", 0, 0, 0], ["Au", "4c", 0, 0.5312, 0.25], ["Te", "4c", 0, 0.91, 0.25], ["Se", "8f", 0, 0.3692, 0.5547]], "relaxed_in": "r²SCAN+rVV10", "starting_structure": "a calculated one from the Open Quantum Materials Database"}, "values": {"net_doping_per_cm3": [1e+18, 1e+19, 1e+20, 1e+21], "seebeck_coefficient_microvolt_per_K": {"300 K": [-530, -333, -150, -33], "600 K": [-614, -416, -223, -65], "900 K": [-622, -462, -267, -94]}, "seebeck_coefficient_with_scattering_by_density_of_states_microvolt_per_K": {"300 K": [-490, -295, -119, -20], "600 K": [-576, -378, -188, -41], "900 K": [-564, -424, -230, -61]}, "seebeck_coefficient_by_axis_microvolt_per_K": {"a": {"300 K": [-534, -337, -152, -37], "600 K": [-618, -420, -227, -71], "900 K": [-630, -468, -272, -98]}, "b": {"300 K": [-524, -329, -154, -16], "600 K": [-609, -411, -217, -41], "900 K": [-643, -449, -252, -70]}, "c": {"300 K": [-518, -321, -138, -24], "600 K": [-601, -403, -211, -54], "900 K": [-571, -450, -256, -92]}}, "conductivity_over_relaxation_time_1e18_per_ohm_m_s": {"300 K": [0.034, 0.34, 3.3, 29], "600 K": [0.033, 0.33, 3.2, 28], "900 K": [0.032, 0.31, 3.1, 27]}, "conductivity_over_relaxation_time_by_axis_1e18_per_ohm_m_s": {"a": {"300 K": [0.069, 0.68, 6.8, 64], "600 K": [0.067, 0.67, 6.7, 63], "900 K": [0.068, 0.66, 6.5, 61]}, "b": {"300 K": [0.014, 0.13, 1.3, 9.6], "600 K": [0.013, 0.13, 1.2, 9.0], "900 K": [0.012, 0.12, 1.1, 8.4]}, "c": {"300 K": [0.021, 0.2, 1.9, 13], "600 K": [0.018, 0.18, 1.7, 13], "900 K": [0.017, 0.16, 1.5, 12]}}, "undoped_seebeck_coefficient_microvolt_per_K": {"600 K": 172, "900 K": 79}, "undoped_seebeck_coefficient_with_scattering_by_density_of_states_microvolt_per_K": {"600 K": 426, "900 K": 238}, "undoped_seebeck_coefficient_by_axis_microvolt_per_K": {"a": {"600 K": 129, "900 K": 33}, "b": {"600 K": -911, "900 K": -685}, "c": {"600 K": 503, "900 K": 354}}, "undoped_conductivity_over_relaxation_time_1e18_per_ohm_m_s": {"600 K": 0.00017, "900 K": 0.0099}, "undoped_conductivity_over_relaxation_time_by_axis_1e18_per_ohm_m_s": {"a": {"600 K": 0.00034, "900 K": 0.02}, "b": {"600 K": 3e-05, "900 K": 0.0018}, "c": {"600 K": 0.00014, "900 K": 0.0082}}, "undoped_carriers_of_each_sign_per_cm3": {"600 K": 2100000000000000.0, "900 K": 1.4e+17}, "fermi_level_above_the_conduction_band_bottom_eV": {"300 K": [-0.1, -0.03, 0.04, 0.27], "600 K": [-0.25, -0.12, 0.01, 0.26], "900 K": [-0.41, -0.23, -0.04, 0.25]}, "conductivity_mass_in_electron_masses": {"300 K": [0.82, 0.83, 0.85, 0.97], "600 K": [0.87, 0.87, 0.88, 0.99], "900 K": [0.91, 0.91, 0.92, 1.0]}, "seebeck_mass_in_electron_masses": {"300 K": [1.3, 1.3, 1.3, 1.1], "600 K": [1.3, 1.3, 1.3, 1.1], "900 K": [1.2, 1.2, 1.2, 1.1]}, "highest_power_factor_over_relaxation_time_1e10_W_per_m_K2_s": {"300 K": 7.4, "600 K": 18, "900 K": 29}, "doping_at_that_power_factor_per_cm3": {"300 K": 1e+20, "600 K": 3e+20, "900 K": 4e+20}, "seebeck_coefficient_at_that_power_factor_microvolt_per_K": {"300 K": -139, "600 K": -152, "900 K": -157}, "gap_of_these_bands_eV": 1.09}, "ground_state": {"method": "r²SCAN+rVV10", "program": "dft", "energy_above_hull_meV_per_atom": 96, "magnetic_order": "none"}, "notes_on_the_results": {"notes": ["The undoped crystal's own electrons and holes change the coefficient by 10 μV/K or more up to 10¹⁸ per cm³ at 900 K, and the second set's often at heavier doping and lower temperature too. Those values hang on the gap, and on giving electrons and holes the same relaxation time. r²SCAN usually makes a gap too narrow. HSE06 gives these bands a gap of 1.43 eV.", "The bands have a gap of 1.09 eV, against a gap of 1.19 eV without spin–orbit coupling.", "Within 0.3 eV of their bottom, the conduction bands have minima at a point near k = (0, 0.69, 0) (2 valleys) and at the zone-boundary point k = (0, 1, 0.5) (one valley, 0.10 eV higher). Here k is in the reciprocal axes of the conventional cell. Valleys with a barrier of under 15 meV between them count as one. Where two bands cross, the interpolation can make the crossing look like a valley.", "The sums count the calculated bands' states within 1.2 eV of the band edges, with BoltzTraP2's limit on the Fermi function's argument (fd._FD_XMAX) set to 60. For the second set, our script finds the mean squared velocity at each energy in bins of 0.005 meV, on up to eight randomly shifted k-meshes.", "BoltzTraP2 interpolated the bands from 286 k-points that symmetry leaves distinct, and misses further points near the edges by about 1 meV. The crystal's lattice planes lie up to 11.1 Å apart, so each k-point near a band edge was put on a line of 12 across the zone, at right angles to those planes. As a check, the sums were repeated with lines of half as many, and with a Fourier series that is smoother from one line to the next, each time with other random shifts. That changes the given tables of Seebeck coefficients and conductivities by 2% or less, with a coefficient's size taken as at least 86 μV/K and at most 500.", "The undoped values hang on the gap, and the coefficient above all on the assumption that electrons and holes have the same relaxation time. At 600 K they hold only for a perfect crystal, since a real one's defects can outnumber so few carriers. At 300 K so few carriers cross the gap that they aren't given."]}, "run_times": {"this_property": ["r²SCAN single point, 2 runs (12 atoms): 9 s (24 k-points) and 18 s (120 k-points) on 4 vCPUs (AMD EPYC).", "r²SCAN single point with band energies, 4 runs (12 atoms, 24 k-points): from 12 s (bands at 8 k-points) to 26 s (bands at 52 k-points) on 4 vCPUs (AMD EPYC), summing to 72 s.", "r²SCAN+SOC single point with band energies, 3 runs (12 atoms, 24 k-points): from 16 s (bands at 58 k-points) to 56 s (bands at 71 k-points) on 16 vCPUs, summing to 99 s.", "r²SCAN+SOC single point with band energies (12 atoms, 24 k-points, bands at 159 k-points): 3.9 min on 16 vCPUs (Intel Xeon).", "BoltzTraP2, band interpolation and Boltzmann transport, 3 runs (12 atoms, 8 bands): from 7 s to 9 s (both of those: 286 irreducible k-points) on 4 vCPUs (Intel Xeon), summing to 24 s.", "BoltzTraP2, band interpolation and search for valleys (12 atoms, 8 bands, 133 irreducible k-points): 2 s on 4 vCPUs (AMD EPYC).", "Together these used 97 vCPU-minutes."]}}